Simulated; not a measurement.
{"property": "capture of carriers at a defect's level", "host": "zinc-blende GaAs", "formula": "GaAs", "space_group": "F-43m", "defect": "W on a site of Ga", "symbol": "W_Ga", "level": "(+1/0)", "series": ["Capture at the levels of W_Ga in zinc-blende GaAs", "Capture at the (+1/0) level of W_Ga in zinc-blende GaAs, alone and with a neighbouring defect", "Capture at the (+1/0) level of defects on a site of Ga in zinc-blende GaAs", "Capture at the (+1/0) level of W on a cation's site, in several hosts"], "method": "Every value is calculated by DFT, and not measured, in our plane-wave PAW DFT code. Each is under its method's name: the screened hybrid HSE06; DD-r²SCAN, which is r²SCAN with a share of 1/ε∞ = 0.086 of unscreened exact exchange; the middle-range hybrid HISS; or plain r²SCAN, whose gap is too narrow. The cell has 216 sites, on r²SCAN's lattice, with one mean-value k-point and smooth cutoffs centred on 330 eV (HSE06 and HISS) and 360 eV (DD-r²SCAN and r²SCAN). The defect's runs and the band edges take large frozen cores for As. Each charge's start came from a search of many sites, shapes and spins in r²SCAN and HSE06. HSE06 relaxed those starts. To find two states that a downhill path joins, one charge's structure is then given the other charge and relaxed. Each method relaxed both states at those spins, and followed each along the line through the minima, with closed shells kept unpolarised. Lower electronic states were searched for at both minima's structures, and not at the other points. The points take a looser SCF tolerance than the default, which moved a test's energy by under 0.2 meV. Where the carrier leaves its orbital on the defect, the difference of the two curves is extended as a straight line. Levels have Kumagai and Oba's correction (Phys. Rev. B 89, 195205), and count from that method's own band edges. The ions beyond the cell are added, as a second vibration that a point charge displaces, to the relaxation energies, Huang–Rhys factors, light, barriers and cross-sections. Cross-sections follow Alkauskas, Yan and Van de Walle (Phys. Rev. B 90, 075202), on each method's anharmonic curves. All take HSE06's electron–phonon coupling with the bands within 26 meV of the edge, uncorrected for the cell's charge, and a point charge's Sommerfeld factor at HSE06's harmonic mean mass. That analysis is by our own code. There is no spin–orbit coupling, dispersion term, vibrational entropy or narrowing of the gap by vibrations.", "lab_check": {"result": "This kind missed most of the marks that were set before it was compared with measurements. Only its levels passed. The figures are HSE06's, mostly for Si, Ge and GaN, and no gate oxide or silicon nitride was checked.", "levels": "Passed in HSE06 and DD-r²SCAN, and missed in the other two. 55 of 57 were found, and missed by 0.13 eV on average (10% of the gap), and by up to 0.67. DD-r²SCAN's missed by 0.13, HISS's by 0.18 and r²SCAN's by 0.28. Differences within a host missed by 0.14 eV, which is 90% of their mean size, though those over 0.2 eV had the right sign in 93% of pairs. The only three in oxides (Ga₂O₃ and ZnO) were all about 0.4 eV too shallow (34 to 71% of their depth). HSE06's gaps of GaN and AlN are 8% too narrow, and the other hybrids' 5 to 16% too wide. Oxides' gaps may be further off.", "relaxation_energies": "Missed. 20 were too large by 0.17 eV on average (53% of the measured mean), as an offset and not a factor, and the other hybrids' were larger still. In GaN about 0.07 eV of that comes from how the measured ones are defined. Changes within a host were good to 28%, and those over 0.1 eV had the right sign in 96% of pairs. Ten phonon energies were 37% too low, largely as they leave out the ions beyond the cell.", "light": "Missed. All 16 energies were too low, by 0.45 eV on average (17%; DD-r²SCAN's missed by 12% and HISS's by 11%) and by up to 1.3 in ZnO, though changes over 0.2 eV within a host all had the right sign. Ten widths in GaN were within 11% on average, but their order was unreliable.", "cross_sections": "Missed badly. 30 of 44 got a value. The 16 that release under three times their relaxation energy were off by a median factor of 10, and by up to 10⁵. The other 14 were off by a median factor of about 6,000, and by up to 10¹⁰ or more, nearly all too low, as were all 7 at attractive centres.", "barriers": "Missed. The cross-sections' own had a value for only 11, which missed by 0.02 eV on average, or as much as their size. Of the 16 classical barriers on the curves, 8 were under 0.1 eV, and the rest were 0.12 to 2.3 eV. So a high barrier or a small cross-section here doesn't show that the real capture is slow."}, "known_error": "A random sample, of 69 levels of 25 defects, was repeated in HSE06 in a cell about twice as large, at one k-point. In gaps over 2 eV the levels moved by 0.3% of the gap on average, the relaxation energies by 1.5% of their mean and the barriers by 5% of theirs. In narrower gaps those were 1.3%, 7% and 27%, the last mostly in a few cases. Cross-sections typically moved under twofold, but at worst by over 10⁵ (in Ge). By the later, fuller set of those repeats, about one in nine distances between the minima, and one in seven Huang–Rhys factors, moved by 10% or more. Searching 26 crossings in all coordinates changed their barriers by about 20% of their mean, and lowered 5 by over 0.1 eV. In a small cell, VASP's HSE06 repeated 172 sums of the two relaxation energies to 0.3% of their mean in the wider gaps, and to 0.5% in the narrower. In one more it ended in another electronic state, and was 55% higher. A barrier that rests on an extended curve is rough. Searching 47 defects again, with three times the random moves, found a state that was over 0.1 eV lower at 5 of their 154 stable charges (3%), all in oxides.", "definitions": "Q is the mass-weighted distance along the straight line from the higher charge's minimum (x = 0) to the lower's (x = 1). A charge's relaxation energy is its energy at the other's structure above its own minimum. Its phonon energy is from the cell's curvature along Q about that minimum, and its Huang–Rhys factor counts the phonons in its relaxation. A barrier on the curves is the least classical energy at which the two states meet, with the carrier at its band's edge. Tunnelling or a crossing off the line can make a real activation energy far lower, and a repulsive centre's field adds to it. Marcus's is (released − λ)²/4λ, for the mean relaxation energy λ, where the two are within twofold. A capture is inverted if it releases more than the final charge's relaxation energy. Light's energies are vertical ones, between the level and that band's edge. They're given where they lie in the gap and both charges keep the carrier on the defect, and don't show that it glows. A width is at half height, for a Gaussian. It takes one vibration along the line for all those in the cell, and so is narrower than they would give wherever soft and stiff ones both take part. A cross-section is for direct capture by many phonons alone, into one final structure, and is the coefficient over √(3kT/m), with the density-of-states mass. It leaves out capture through excited or hydrogen-like states, other vibrations, Auger capture and light, so a real one can be far larger. The carrier is taken to be in its band, though many oxides trap holes by themselves. A host's atom between the sites, with an empty site beside it, has sometimes just swung aside by about 1 Å, with its bonds whole. A small v is a vacancy.", "notes_with_values_in_HSE06_unless_they_name_another_method": ["Some of these results are doubtful; see the notes after them."], "band_gap_eV": {"HSE06": 1.35, "DD-r²SCAN": 1.35, "HISS": 1.72, "r²SCAN": 0.96}, "level_above_valence_band_eV": {"HSE06": 0.92, "DD-r²SCAN": 0.97, "HISS": 1.07, "r²SCAN": 0.76}, "distance_between_the_minima_u½Å": {"HSE06": 1.09, "DD-r²SCAN": 1.08, "HISS": 1.08, "r²SCAN": 1.06}, "longest_move_of_an_atom_Å": {"HSE06": 0.04, "DD-r²SCAN": 0.04, "HISS": 0.04, "r²SCAN": 0.04}, "part_of_each_relaxation_energy_from_ions_beyond_the_cell_eV": 0.01, "states": [{"charge": 1, "net_spin_μB": 2, "structure_in_HSE06": "One W lies on a 4-fold site of Ga, with 4 As at 2.46 Å.", "relaxation_energy_eV": {"HSE06": 0.07, "DD-r²SCAN": 0.07, "HISS": 0.08, "r²SCAN": 0.06}, "phonon_energy_meV": {"HSE06": 20, "DD-r²SCAN": 20, "HISS": 21, "r²SCAN": 19}, "Huang_Rhys_factor": {"HSE06": 3.2, "DD-r²SCAN": 3.2, "HISS": 3.4, "r²SCAN": 3.0}}, {"charge": 0, "net_spin_μB": 1, "structure_in_HSE06": "One W lies on a 4-fold site of Ga, with 4 As at 2.45 Å.", "relaxation_energy_eV": {"HSE06": 0.07, "DD-r²SCAN": 0.07, "HISS": 0.08, "r²SCAN": 0.07}, "phonon_energy_meV": {"HSE06": 20, "DD-r²SCAN": 20, "HISS": 21, "r²SCAN": 20}, "Huang_Rhys_factor": {"HSE06": 3.2, "DD-r²SCAN": 3.2, "HISS": 3.3, "r²SCAN": 3.0}}], "electron_capture": {"reaction": "W_Ga(+1) + e⁻ → W_Ga(0)", "centre": "attractive", "energy_released_eV": {"HSE06": 0.43, "DD-r²SCAN": 0.38, "HISS": 0.64, "r²SCAN": 0.2}, "barrier_rests_on_an_extended_curve_in": "HSE06, HISS and r²SCAN", "barrier_on_the_curves_eV": {"HSE06": 0.44, "DD-r²SCAN": 0.33, "HISS": 0.99, "r²SCAN": 0.06}, "Marcus's_barrier_eV": {"HSE06": 0.46, "DD-r²SCAN": 0.35, "HISS": 1.06, "r²SCAN": 0.07}, "emitted_light_eV": {"HSE06": 0.36, "DD-r²SCAN": 0.31, "HISS": 0.57, "r²SCAN": 0.13}, "its_width_at_0_K_eV": {"HSE06": 0.1, "DD-r²SCAN": 0.09, "HISS": 0.1, "r²SCAN": 0.09}, "absorbed_light_that_frees_the_carrier_eV": {"HSE06": 0.5, "DD-r²SCAN": 0.45, "HISS": 0.72, "r²SCAN": 0.26}, "doubts_on_the_cross_section": "In HSE06 the capture releases over three times its relaxation energy, where one vibration gives far too little, and other routes usually take over. The coupling along the line is very weak, as it is where symmetry forbids it, so other vibrations, or a band just past the edge, may carry the capture. An attractive centre often captures much faster through its hydrogen-like states.", "direct_multiphonon_cross_section_at_300_K_cm²": {"HSE06": 2.4e-23, "DD-r²SCAN": 2.5e-22, "HISS": "under 1e-24", "r²SCAN": 1.4e-19}, "in_HSE06": {"coupling_eV_per_u½Å": 0.0001, "coupling_taken_at": "W_Ga(0)", "Sommerfeld_factor_at_300_K": 3.2, "coefficient_at_300_K_cm³_per_s": 1.2e-15, "cross_section_cm²": {"150 K": 1.2e-24, "450 K": 2.1e-22}, "its_activation_energy_near_300_K_eV": 0.13}}, "hole_capture": {"reaction": "W_Ga(0) + h⁺ → W_Ga(+1)", "centre": "neutral", "energy_released_eV": {"HSE06": 0.92, "DD-r²SCAN": 0.97, "HISS": 1.07, "r²SCAN": 0.76}, "barrier_on_the_curves_eV": {"HSE06": "over 2.5", "DD-r²SCAN": "over 2.5", "HISS": "over 2.5", "r²SCAN": 2.1}, "Marcus's_barrier_eV": {"HSE06": "over 2.5", "DD-r²SCAN": "over 2.5", "HISS": "over 2.5", "r²SCAN": 1.85}, "emitted_light_eV": {"HSE06": 0.85, "DD-r²SCAN": 0.9, "HISS": 1.0, "r²SCAN": 0.7}, "its_width_at_0_K_eV": {"HSE06": 0.09, "DD-r²SCAN": 0.09, "HISS": 0.1, "r²SCAN": 0.09}, "absorbed_light_that_frees_the_carrier_eV": {"HSE06": 0.99, "DD-r²SCAN": 1.04, "HISS": 1.15, "r²SCAN": 0.83}, "doubts_on_the_cross_section": "In HSE06 the capture releases over three times its relaxation energy, where one vibration gives far too little, and other routes usually take over. The coupling along the line is very weak, as it is where symmetry forbids it, so other vibrations, or a band just past the edge, may carry the capture. The coupling is that of one of several orbitals of nearly the same energy, so the carrier's own may differ.", "direct_multiphonon_cross_section_at_300_K_cm²": {"HSE06": "under 1e-24", "DD-r²SCAN": "under 1e-24", "HISS": "under 1e-24", "r²SCAN": "under 1e-24"}, "in_HSE06": {"coupling_eV_per_u½Å": 0.0006, "coupling_taken_at": "W_Ga(+1)", "Sommerfeld_factor_at_300_K": 1.0}}, "agreement_between_methods": {"the_level_lies": {"in the gap's upper half": "HSE06, DD-r²SCAN, HISS and r²SCAN"}, "the_lower_barrier_on_the_curves_is": {"the electron's": "HSE06, DD-r²SCAN, HISS and r²SCAN"}, "the_electron's_capture_is": {"inverted": "HSE06, DD-r²SCAN, HISS and r²SCAN"}, "the_hole's_capture_is": {"inverted": "HSE06, DD-r²SCAN, HISS and r²SCAN"}, "range_of_λ_among_the_hybrids_as_percent_of_its_mean": 9}, "atoms_in_HSE06": {"orbital_that_takes_the_carrier": "By Löwdin's projections at x = 0.5 and one k-point, which can make like atoms differ, it has 70% on W1 (mostly d), and 3% on the half of the atoms that is furthest from the defect.", "bonds_and_near_distances_that_change_most_Å_from_+1_to_0": ["Ga7–As4 2.495 → 2.469", "Ga8–As4 2.495 → 2.470", "As2–Ga2 2.494 → 2.469", "Ga1–As1 2.494 → 2.469", "Ga6–As3 2.493 → 2.469", "Ga5–As3 2.493 → 2.469"], "columns": "atom | place at x = 0, in Å from the defect's middle | move to x = 1, in Å | moments at x = 0 and 1, in μB | Bader charges likewise", "nearest_atoms": ["W1 | 0.00 0.00 0.00 | 0.00 0.01 -0.01 | 1.55 0.77 | 0.99 0.88", "As1 | 1.42 1.43 1.42 | -0.01 -0.01 0.00 | 0.03 0.02 | -0.81 -0.80", "As2 | 1.42 -1.42 -1.43 | -0.01 0.00 0.01 | 0.03 0.02 | -0.81 -0.80", "As3 | -1.43 -1.42 1.42 | 0.01 0.01 -0.01 | 0.03 0.01 | -0.81 -0.80", "As4 | -1.42 1.42 -1.42 | 0.01 0.00 0.00 | 0.03 0.02 | -0.81 -0.81", "Ga1 | 2.85 -0.02 2.85 | -0.01 0.03 -0.01 | 0.02 0.00 | 0.81 0.80", "Ga2 | 2.85 -2.85 0.02 | -0.01 0.01 -0.03 | 0.02 0.00 | 0.81 0.80", "Ga3 | 2.85 2.86 -0.04 | -0.01 -0.02 0.03 | 0.02 0.00 | 0.80 0.79", "Ga4 | 2.85 0.04 -2.86 | -0.01 -0.03 0.02 | 0.02 0.00 | 0.80 0.79", "Ga5 | -2.86 0.04 2.85 | 0.01 -0.03 -0.01 | 0.02 0.00 | 0.80 0.79", "Ga6 | -2.86 -2.85 -0.04 | 0.01 0.01 0.03 | 0.02 0.00 | 0.80 0.79", "Ga7 | -2.86 2.86 0.02 | 0.01 -0.01 -0.03 | 0.02 0.00 | 0.81 0.80", "Ga8 | -2.86 -0.02 -2.86 | 0.01 0.03 0.01 | 0.02 0.00 | 0.81 0.80"]}, "curves_in_HSE06": {"columns": "x | Q in u½Å | the cell's energy in eV above its own minimum, of W_Ga(+1) | of W_Ga(0). Brackets mark a point that the curve leaves out, as one charge's electrons are changing their state there or before it, and a dash one that wasn't obtained.", "points": ["-7.27 | -7.93 | 2.586 | –", "-5.25 | -5.72 | 1.388 | –", "-3.38 | -3.68 | 0.590 | (0.986)", "-1.60 | -1.75 | 0.136 | 0.370", "0.00 | 0.00 | 0.000 | 0.056", "0.25 | 0.27 | 0.003 | 0.032", "0.50 | 0.54 | 0.014 | 0.014", "0.75 | 0.82 | 0.031 | 0.004", "1.00 | 1.09 | 0.055 | 0.000", "2.57 | 2.80 | 0.372 | 0.144", "4.20 | 4.58 | 1.013 | 0.609", "5.82 | 6.34 | 1.982 | 1.408", "7.49 | 8.16 | 3.348 | 2.609"]}, "host_crystal": {"primitive_cell_Å": ["2.8340 -2.8341 0.0000", "-2.8340 0.0000 -2.8340", "2.8340 2.8341 0.0000"], "supercell_matrix": [[3, 6, 3], [3, 0, 3], [3, 0, -3]], "nearest_image_Å": 17, "means_over_directions_in_r²SCAN": {"optical_permittivity": 11.67, "static_permittivity": 13.6, "mean_longitudinal_optical_phonon_meV": 36}, "masses_of_one_band_and_valley_in_HSE06": {"electron": {"density_of_states": 0.061, "harmonic_mean": 0.061}, "hole": {"density_of_states": 0.58, "harmonic_mean": 0.13}}}, "notes_on_the_results": {"notes_with_values_in_HSE06_unless_they_name_another_method": ["In the search for starts W_Ga(0) had another spin within 0.1 eV, so its spin is undecided.", "In this host bonds that should be equal can come out slightly unequal. "]}, "run_times": ["HSE06 relaxation and search for lower electronic states in our DFT code, 3 runs (216 atoms): 44 to 101 s each on one H100.", "HSE06 in our DFT code: both charges' relaxations, the points of both curves, and the searches for lower electronic states (216 atoms): 527 s on one H100.", "HSE06 relaxation of the perfect supercell, and band edges in the primitive cell, in our DFT code (216 atoms): 11 s on one H200.", "HSE06 electron–phonon couplings with the band edges in our DFT code (216 atoms): 338 s on one H100.", "DD-r²SCAN in our DFT code: both charges' relaxations, the points of both curves, and the searches for lower electronic states (216 atoms): 623 s on one H100.", "DD-r²SCAN relaxation of the perfect supercell, and band edges in the primitive cell, in our DFT code (216 atoms): 17 s on one H100.", "HISS in our DFT code: both charges' relaxations, the points of both curves, and the searches for lower electronic states (216 atoms): 736 s on one H100.", "HISS relaxation of the perfect supercell, and band edges in the primitive cell, in our DFT code (216 atoms): 22 s on one H200.", "r²SCAN in our DFT code: both charges' relaxations, the points of both curves, and the searches for lower electronic states (216 atoms): 3,665 s on 32 vCPUs (AMD EPYC 9755).", "r²SCAN relaxation of the perfect supercell, and band edges in the primitive cell, in our DFT code (216 atoms): 34 s on 32 vCPUs (AMD EPYC)."]}